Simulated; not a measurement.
{"series": "HBr splitting across the bonds of hydrogenated amorphous silicon carbide (SiC:H) with 42% H", "what_changes": "the bond", "about": "These values are gathered from the members' own records, and the series may have further members that aren't given here. A pair of members is compared in the methods that have both. The methods disagree on it if two put it in opposite orders, each by more than any stated margin, and it's otherwise too close to tell if one is within that margin. Signs are counted likewise. A percentage is null where the mean size is within the margin. Agreement between methods doesn't show that they're right.", "quantities": [{"quantity": "the lowest top over the free gas, in eV", "methods_and_checks": ["Plane-wave PAW DFT in VASP 6.6.1, at Γ, in periodic amorphous cells with no surface, which a learned potential quenched or annealed and DFT relaxed. The learned potential PET-MAD searched the bonds, and r²SCAN+rVV10 repeated a few. The other methods are single points at its structures. A molecule H–Y splits across a bond M–X, to give M–Y and X–H. It reacts, with no second one to help it, and energies have no zero-point term. A top is a path's highest saddle, and its barrier counts from the lowest minimum found before it, inside the film. A lowest value is among the few bonds that DFT repeated, and a typical one is a mean over about three near the potential's median. Energies over the free gas include the strain of making room in a cell of fixed volume, which a surface would spare, and which can outweigh the bonds' own energies in a dense film or for a large molecule. At a metal, Y usually ends among several cations, of which M is only one and needn't be the nearest, so a film's different bonds can give much the same products. In a silicate X may have no second Si, so that the reaction there cuts no bridge between two Si. These reactions missed our thin check against measurements: the lowest energies of reaction were about 1.1 eV (530%) too low, the measured ones lay between our lowest and typical ones, and one of three orders was wrong. In small molecules all four functionals put such tops about 0.2 eV (15%) under CCSD(T)'s, so their agreement doesn't bound the error. A typical value is also unsure by about 0.2 eV (11 to 27%), from the choice of bonds. In films with a metal, a harder search moved values by up to 0.4 eV (about half their size), and a large molecule's typical ones by far more."], "members": [{"member": "Si–C", "r²SCAN+rVV10": 0.48, "r²SCAN": 0.85, "rev-vdW-DF2": 0.48, "PBE0-D3(BJ)": 0.37}, {"member": "Si–CH₃", "note": "The path's stretches weren't all joined by saddles' own descents, so it may have a further hump.", "r²SCAN+rVV10": 0.75, "r²SCAN": 1.09, "rev-vdW-DF2": 0.77, "PBE0-D3(BJ)": 0.7}, {"member": "Si–H", "note": "Of the 6 bonds studied, the molecule gives its H to M first at 1.", "r²SCAN+rVV10": 0.43, "r²SCAN": 0.78, "rev-vdW-DF2": 0.39, "PBE0-D3(BJ)": 0.4}, {"member": "Si–Si", "r²SCAN+rVV10": 1.25, "r²SCAN": 1.61, "rev-vdW-DF2": 1.24, "PBE0-D3(BJ)": 1.25}], "agreement": {"margin": 0.1, "all methods": {"on_each_member's_sign": {"agree": 4, "disagree": 0}, "on_each_pair's_order": {"agree": 5, "disagree": 0, "too_close_to_tell": 1}}, "r²SCAN against r²SCAN+rVV10": {"on_each_member's_sign": {"agree": 4, "disagree": 0}, "on_each_pair's_order": {"agree": 5, "disagree": 0, "too_close_to_tell": 1}, "mean_difference": 0.355, "mean_absolute_difference_as_percent_of_the_mean_size": 48.8, "mean_absolute_difference_in_changes_between_members_as_percent_of_their_mean_size": 3.7}, "rev-vdW-DF2 against r²SCAN+rVV10": {"on_each_member's_sign": {"agree": 4, "disagree": 0}, "on_each_pair's_order": {"agree": 5, "disagree": 0, "too_close_to_tell": 1}, "mean_difference": -0.0075, "mean_absolute_difference_as_percent_of_the_mean_size": 2.4, "mean_absolute_difference_in_changes_between_members_as_percent_of_their_mean_size": 7.0}, "PBE0-D3(BJ) against r²SCAN+rVV10": {"on_each_member's_sign": {"agree": 4, "disagree": 0}, "on_each_pair's_order": {"agree": 5, "disagree": 0, "too_close_to_tell": 1}, "mean_difference": -0.0475, "mean_absolute_difference_as_percent_of_the_mean_size": 6.5, "mean_absolute_difference_in_changes_between_members_as_percent_of_their_mean_size": 12.8}}}, {"quantity": "the barrier at the bond with the lowest top, in eV", "methods_and_checks": ["Plane-wave PAW DFT in VASP 6.6.1, at Γ, in periodic amorphous cells with no surface, which a learned potential quenched or annealed and DFT relaxed. The learned potential PET-MAD searched the bonds, and r²SCAN+rVV10 repeated a few. The other methods are single points at its structures. A molecule H–Y splits across a bond M–X, to give M–Y and X–H. It reacts, with no second one to help it, and energies have no zero-point term. A top is a path's highest saddle, and its barrier counts from the lowest minimum found before it, inside the film. A lowest value is among the few bonds that DFT repeated, and a typical one is a mean over about three near the potential's median. Energies over the free gas include the strain of making room in a cell of fixed volume, which a surface would spare, and which can outweigh the bonds' own energies in a dense film or for a large molecule. At a metal, Y usually ends among several cations, of which M is only one and needn't be the nearest, so a film's different bonds can give much the same products. In a silicate X may have no second Si, so that the reaction there cuts no bridge between two Si. These reactions missed our thin check against measurements: the lowest energies of reaction were about 1.1 eV (530%) too low, the measured ones lay between our lowest and typical ones, and one of three orders was wrong. In small molecules all four functionals put such tops about 0.2 eV (15%) under CCSD(T)'s, so their agreement doesn't bound the error. A typical value is also unsure by about 0.2 eV (11 to 27%), from the choice of bonds. In films with a metal, a harder search moved values by up to 0.4 eV (about half their size), and a large molecule's typical ones by far more."], "members": [{"member": "Si–C", "note": "It counts from a minimum at which the reaction has already begun.", "r²SCAN+rVV10": 0.52, "r²SCAN": 0.51, "rev-vdW-DF2": 0.49, "PBE0-D3(BJ)": 0.55}, {"member": "Si–CH₃", "note": "The path's stretches weren't all joined by saddles' own descents, so it may have a further hump.", "r²SCAN+rVV10": 0.76, "r²SCAN": 0.77, "rev-vdW-DF2": 0.73, "PBE0-D3(BJ)": 0.82}, {"member": "Si–H", "note": "Of the 6 bonds studied, the molecule gives its H to M first at 1.", "r²SCAN+rVV10": 0.72, "r²SCAN": 0.74, "rev-vdW-DF2": 0.66, "PBE0-D3(BJ)": 0.76}, {"member": "Si–Si", "r²SCAN+rVV10": 0.84, "r²SCAN": 0.87, "rev-vdW-DF2": 0.71, "PBE0-D3(BJ)": 1.03}], "agreement": {"margin": 0.1, "all methods": {"on_each_member's_sign": {"agree": 4, "disagree": 0}, "on_each_pair's_order": {"agree": 3, "disagree": 0, "too_close_to_tell": 3}}, "r²SCAN against r²SCAN+rVV10": {"on_each_member's_sign": {"agree": 4, "disagree": 0}, "on_each_pair's_order": {"agree": 4, "disagree": 0, "too_close_to_tell": 2}, "mean_difference": 0.0125, "mean_absolute_difference_as_percent_of_the_mean_size": 2.5, "mean_absolute_difference_in_changes_between_members_as_percent_of_their_mean_size": 13.0}, "rev-vdW-DF2 against r²SCAN+rVV10": {"on_each_member's_sign": {"agree": 4, "disagree": 0}, "on_each_pair's_order": {"agree": 3, "disagree": 0, "too_close_to_tell": 3}, "mean_difference": -0.0625, "mean_absolute_difference_as_percent_of_the_mean_size": 8.8, "mean_absolute_difference_in_changes_between_members_as_percent_of_their_mean_size": 33.0}, "PBE0-D3(BJ) against r²SCAN+rVV10": {"on_each_member's_sign": {"agree": 4, "disagree": 0}, "on_each_pair's_order": {"agree": 4, "disagree": 0, "too_close_to_tell": 2}, "mean_difference": 0.08, "mean_absolute_difference_as_percent_of_the_mean_size": 11.3, "mean_absolute_difference_in_changes_between_members_as_percent_of_their_mean_size": 50.0}}}, {"quantity": "the lowest energy of reaction, in eV", "methods_and_checks": ["Plane-wave PAW DFT in VASP 6.6.1, at Γ, in periodic amorphous cells with no surface, which a learned potential quenched or annealed and DFT relaxed. The learned potential PET-MAD searched the bonds, and r²SCAN+rVV10 repeated a few. The other methods are single points at its structures. A molecule H–Y splits across a bond M–X, to give M–Y and X–H. It reacts, with no second one to help it, and energies have no zero-point term. A top is a path's highest saddle, and its barrier counts from the lowest minimum found before it, inside the film. A lowest value is among the few bonds that DFT repeated, and a typical one is a mean over about three near the potential's median. Energies over the free gas include the strain of making room in a cell of fixed volume, which a surface would spare, and which can outweigh the bonds' own energies in a dense film or for a large molecule. At a metal, Y usually ends among several cations, of which M is only one and needn't be the nearest, so a film's different bonds can give much the same products. In a silicate X may have no second Si, so that the reaction there cuts no bridge between two Si. These reactions missed our thin check against measurements: the lowest energies of reaction were about 1.1 eV (530%) too low, the measured ones lay between our lowest and typical ones, and one of three orders was wrong. In small molecules all four functionals put such tops about 0.2 eV (15%) under CCSD(T)'s, so their agreement doesn't bound the error. A typical value is also unsure by about 0.2 eV (11 to 27%), from the choice of bonds. In films with a metal, a harder search moved values by up to 0.4 eV (about half their size), and a large molecule's typical ones by far more."], "members": [{"member": "Si–C", "r²SCAN+rVV10": -1.53, "r²SCAN": -1.14, "rev-vdW-DF2": -1.42, "PBE0-D3(BJ)": -1.64}, {"member": "Si–CH₃", "r²SCAN+rVV10": -1.34, "r²SCAN": -1.3, "rev-vdW-DF2": -1.31, "PBE0-D3(BJ)": -1.37}, {"member": "Si–H", "r²SCAN+rVV10": -1.07, "r²SCAN": -0.81, "rev-vdW-DF2": -1.07, "PBE0-D3(BJ)": -1.11}, {"member": "Si–Si", "r²SCAN+rVV10": -0.41, "r²SCAN": -0.08, "rev-vdW-DF2": -0.32, "PBE0-D3(BJ)": -0.5}], "agreement": {"margin": 0.1, "all methods": {"on_each_member's_sign": {"agree": 3, "disagree": 0, "too_close_to_tell": 1}, "on_each_pair's_order": {"agree": 5, "disagree": 1}}, "r²SCAN against r²SCAN+rVV10": {"on_each_member's_sign": {"agree": 3, "disagree": 0, "too_close_to_tell": 1}, "on_each_pair's_order": {"agree": 5, "disagree": 1}, "mean_difference": 0.255, "mean_absolute_difference_as_percent_of_the_mean_size": 23.4, "mean_absolute_difference_in_changes_between_members_as_percent_of_their_mean_size": 30.9}, "rev-vdW-DF2 against r²SCAN+rVV10": {"on_each_member's_sign": {"agree": 4, "disagree": 0}, "on_each_pair's_order": {"agree": 6, "disagree": 0}, "mean_difference": 0.0575, "mean_absolute_difference_as_percent_of_the_mean_size": 5.3, "mean_absolute_difference_in_changes_between_members_as_percent_of_their_mean_size": 10.7}, "PBE0-D3(BJ) against r²SCAN+rVV10": {"on_each_member's_sign": {"agree": 4, "disagree": 0}, "on_each_pair's_order": {"agree": 6, "disagree": 0}, "mean_difference": -0.0675, "mean_absolute_difference_as_percent_of_the_mean_size": 6.2, "mean_absolute_difference_in_changes_between_members_as_percent_of_their_mean_size": 8.0}}}, {"quantity": "a typical top over the free gas, in eV", "methods_and_checks": ["Plane-wave PAW DFT in VASP 6.6.1, at Γ, in periodic amorphous cells with no surface, which a learned potential quenched or annealed and DFT relaxed. The learned potential PET-MAD searched the bonds, and r²SCAN+rVV10 repeated a few. The other methods are single points at its structures. A molecule H–Y splits across a bond M–X, to give M–Y and X–H. It reacts, with no second one to help it, and energies have no zero-point term. A top is a path's highest saddle, and its barrier counts from the lowest minimum found before it, inside the film. A lowest value is among the few bonds that DFT repeated, and a typical one is a mean over about three near the potential's median. Energies over the free gas include the strain of making room in a cell of fixed volume, which a surface would spare, and which can outweigh the bonds' own energies in a dense film or for a large molecule. At a metal, Y usually ends among several cations, of which M is only one and needn't be the nearest, so a film's different bonds can give much the same products. In a silicate X may have no second Si, so that the reaction there cuts no bridge between two Si. These reactions missed our thin check against measurements: the lowest energies of reaction were about 1.1 eV (530%) too low, the measured ones lay between our lowest and typical ones, and one of three orders was wrong. In small molecules all four functionals put such tops about 0.2 eV (15%) under CCSD(T)'s, so their agreement doesn't bound the error. A typical value is also unsure by about 0.2 eV (11 to 27%), from the choice of bonds. In films with a metal, a harder search moved values by up to 0.4 eV (about half their size), and a large molecule's typical ones by far more."], "members": [{"member": "Si–C", "note": "It's over 3 bonds. The potential found a path of this reaction's own at only 9 of 24 random bonds. A doubt at one of them: The path's stretches weren't all joined by saddles' own descents, so it may have a further hump. A doubt at one of them: The path's stretches weren't all joined by saddles' own descents, so it may have a further hump. A doubt at one of them: The path's stretches weren't all joined by saddles' own descents, so it may have a further hump.", "r²SCAN+rVV10": 2.53, "r²SCAN": 2.9, "rev-vdW-DF2": 2.44, "PBE0-D3(BJ)": 2.33}, {"member": "Si–CH₃", "note": "It's over 3 bonds.", "r²SCAN+rVV10": 1.53, "r²SCAN": 1.89, "rev-vdW-DF2": 1.48, "PBE0-D3(BJ)": 1.43}, {"member": "Si–H", "note": "It's over 2 bonds. Of the 3 typical bonds studied, the molecule gives its H to M first at 1.", "r²SCAN+rVV10": 1.62, "r²SCAN": 1.99, "rev-vdW-DF2": 1.54, "PBE0-D3(BJ)": 1.46}, {"member": "Si–Si", "note": "It's over 3 bonds. The potential found a path of this reaction's own at only 6 of 40 random bonds.", "r²SCAN+rVV10": 1.79, "r²SCAN": 2.15, "rev-vdW-DF2": 1.74, "PBE0-D3(BJ)": 1.71}], "agreement": {"margin": 0.1, "all methods": {"on_each_member's_sign": {"agree": 4, "disagree": 0}, "on_each_pair's_order": {"agree": 5, "disagree": 0, "too_close_to_tell": 1}}, "r²SCAN against r²SCAN+rVV10": {"on_each_member's_sign": {"agree": 4, "disagree": 0}, "on_each_pair's_order": {"agree": 5, "disagree": 0, "too_close_to_tell": 1}, "mean_difference": 0.365, "mean_absolute_difference_as_percent_of_the_mean_size": 19.5, "mean_absolute_difference_in_changes_between_members_as_percent_of_their_mean_size": 1.3}, "rev-vdW-DF2 against r²SCAN+rVV10": {"on_each_member's_sign": {"agree": 4, "disagree": 0}, "on_each_pair's_order": {"agree": 5, "disagree": 0, "too_close_to_tell": 1}, "mean_difference": -0.0675, "mean_absolute_difference_as_percent_of_the_mean_size": 3.6, "mean_absolute_difference_in_changes_between_members_as_percent_of_their_mean_size": 4.7}, "PBE0-D3(BJ) against r²SCAN+rVV10": {"on_each_member's_sign": {"agree": 4, "disagree": 0}, "on_each_pair's_order": {"agree": 5, "disagree": 0, "too_close_to_tell": 1}, "mean_difference": -0.135, "mean_absolute_difference_as_percent_of_the_mean_size": 7.2, "mean_absolute_difference_in_changes_between_members_as_percent_of_their_mean_size": 13.2}}}, {"quantity": "a typical barrier, in eV", "methods_and_checks": ["Plane-wave PAW DFT in VASP 6.6.1, at Γ, in periodic amorphous cells with no surface, which a learned potential quenched or annealed and DFT relaxed. The learned potential PET-MAD searched the bonds, and r²SCAN+rVV10 repeated a few. The other methods are single points at its structures. A molecule H–Y splits across a bond M–X, to give M–Y and X–H. It reacts, with no second one to help it, and energies have no zero-point term. A top is a path's highest saddle, and its barrier counts from the lowest minimum found before it, inside the film. A lowest value is among the few bonds that DFT repeated, and a typical one is a mean over about three near the potential's median. Energies over the free gas include the strain of making room in a cell of fixed volume, which a surface would spare, and which can outweigh the bonds' own energies in a dense film or for a large molecule. At a metal, Y usually ends among several cations, of which M is only one and needn't be the nearest, so a film's different bonds can give much the same products. In a silicate X may have no second Si, so that the reaction there cuts no bridge between two Si. These reactions missed our thin check against measurements: the lowest energies of reaction were about 1.1 eV (530%) too low, the measured ones lay between our lowest and typical ones, and one of three orders was wrong. In small molecules all four functionals put such tops about 0.2 eV (15%) under CCSD(T)'s, so their agreement doesn't bound the error. A typical value is also unsure by about 0.2 eV (11 to 27%), from the choice of bonds. In films with a metal, a harder search moved values by up to 0.4 eV (about half their size), and a large molecule's typical ones by far more."], "members": [{"member": "Si–C", "note": "It's over 3 bonds. The potential found a path of this reaction's own at only 9 of 24 random bonds. A doubt at one of them: The path's stretches weren't all joined by saddles' own descents, so it may have a further hump. A doubt at one of them: The path's stretches weren't all joined by saddles' own descents, so it may have a further hump. A doubt at one of them: The path's stretches weren't all joined by saddles' own descents, so it may have a further hump.", "r²SCAN+rVV10": 1.5, "r²SCAN": 1.51, "rev-vdW-DF2": 1.41, "PBE0-D3(BJ)": 1.49}, {"member": "Si–CH₃", "note": "It's over 3 bonds.", "r²SCAN+rVV10": 1.42, "r²SCAN": 1.44, "rev-vdW-DF2": 1.34, "PBE0-D3(BJ)": 1.43}, {"member": "Si–H", "note": "It's over 2 bonds. Of the 3 typical bonds studied, the molecule gives its H to M first at 1.", "r²SCAN+rVV10": 1.3, "r²SCAN": 1.31, "rev-vdW-DF2": 1.17, "PBE0-D3(BJ)": 1.27}, {"member": "Si–Si", "note": "It's over 3 bonds. The potential found a path of this reaction's own at only 6 of 40 random bonds.", "r²SCAN+rVV10": 1.35, "r²SCAN": 1.37, "rev-vdW-DF2": 1.24, "PBE0-D3(BJ)": 1.45}], "agreement": {"margin": 0.1, "all methods": {"on_each_member's_sign": {"agree": 4, "disagree": 0}, "on_each_pair's_order": {"agree": 2, "disagree": 0, "too_close_to_tell": 4}}, "r²SCAN against r²SCAN+rVV10": {"on_each_member's_sign": {"agree": 4, "disagree": 0}, "on_each_pair's_order": {"agree": 3, "disagree": 0, "too_close_to_tell": 3}, "mean_difference": 0.015, "mean_absolute_difference_as_percent_of_the_mean_size": 1.1, "mean_absolute_difference_in_changes_between_members_as_percent_of_their_mean_size": 6.0}, "rev-vdW-DF2 against r²SCAN+rVV10": {"on_each_member's_sign": {"agree": 4, "disagree": 0}, "on_each_pair's_order": {"agree": 3, "disagree": 0, "too_close_to_tell": 3}, "mean_difference": -0.103, "mean_absolute_difference_as_percent_of_the_mean_size": 7.4, "mean_absolute_difference_in_changes_between_members_as_percent_of_their_mean_size": 25.4}, "PBE0-D3(BJ) against r²SCAN+rVV10": {"on_each_member's_sign": {"agree": 4, "disagree": 0}, "on_each_pair's_order": {"agree": 2, "disagree": 0, "too_close_to_tell": 4}, "mean_difference": 0.0175, "mean_absolute_difference_as_percent_of_the_mean_size": 2.7, "mean_absolute_difference_in_changes_between_members_as_percent_of_their_mean_size": 61.2}}}, {"quantity": "a typical energy of reaction, in eV", "methods_and_checks": ["Plane-wave PAW DFT in VASP 6.6.1, at Γ, in periodic amorphous cells with no surface, which a learned potential quenched or annealed and DFT relaxed. The learned potential PET-MAD searched the bonds, and r²SCAN+rVV10 repeated a few. The other methods are single points at its structures. A molecule H–Y splits across a bond M–X, to give M–Y and X–H. It reacts, with no second one to help it, and energies have no zero-point term. A top is a path's highest saddle, and its barrier counts from the lowest minimum found before it, inside the film. A lowest value is among the few bonds that DFT repeated, and a typical one is a mean over about three near the potential's median. Energies over the free gas include the strain of making room in a cell of fixed volume, which a surface would spare, and which can outweigh the bonds' own energies in a dense film or for a large molecule. At a metal, Y usually ends among several cations, of which M is only one and needn't be the nearest, so a film's different bonds can give much the same products. In a silicate X may have no second Si, so that the reaction there cuts no bridge between two Si. These reactions missed our thin check against measurements: the lowest energies of reaction were about 1.1 eV (530%) too low, the measured ones lay between our lowest and typical ones, and one of three orders was wrong. In small molecules all four functionals put such tops about 0.2 eV (15%) under CCSD(T)'s, so their agreement doesn't bound the error. A typical value is also unsure by about 0.2 eV (11 to 27%), from the choice of bonds. In films with a metal, a harder search moved values by up to 0.4 eV (about half their size), and a large molecule's typical ones by far more."], "members": [{"member": "Si–C", "note": "It's over 3 bonds. The potential found a path of this reaction's own at only 9 of 24 random bonds.", "r²SCAN+rVV10": 1.31, "r²SCAN": 1.66, "rev-vdW-DF2": 1.29, "PBE0-D3(BJ)": 1.06}, {"member": "Si–CH₃", "note": "It's over 3 bonds.", "r²SCAN+rVV10": -1.24, "r²SCAN": -1.19, "rev-vdW-DF2": -1.22, "PBE0-D3(BJ)": -1.28}, {"member": "Si–H", "note": "It's over 3 bonds.", "r²SCAN+rVV10": -0.14, "r²SCAN": 0.12, "rev-vdW-DF2": -0.17, "PBE0-D3(BJ)": -0.25}, {"member": "Si–Si", "note": "It's over 3 bonds. The potential found a path of this reaction's own at only 6 of 40 random bonds.", "r²SCAN+rVV10": 0.53, "r²SCAN": 0.85, "rev-vdW-DF2": 0.61, "PBE0-D3(BJ)": 0.38}], "agreement": {"margin": 0.1, "all methods": {"on_each_member's_sign": {"agree": 3, "disagree": 1}, "on_each_pair's_order": {"agree": 6, "disagree": 0}}, "r²SCAN against r²SCAN+rVV10": {"on_each_member's_sign": {"agree": 3, "disagree": 1}, "on_each_pair's_order": {"agree": 6, "disagree": 0}, "mean_difference": 0.245, "mean_absolute_difference_as_percent_of_the_mean_size": 30.4, "mean_absolute_difference_in_changes_between_members_as_percent_of_their_mean_size": 11.5}, "rev-vdW-DF2 against r²SCAN+rVV10": {"on_each_member's_sign": {"agree": 4, "disagree": 0}, "on_each_pair's_order": {"agree": 6, "disagree": 0}, "mean_difference": 0.0125, "mean_absolute_difference_as_percent_of_the_mean_size": 4.7, "mean_absolute_difference_in_changes_between_members_as_percent_of_their_mean_size": 4.4}, "PBE0-D3(BJ) against r²SCAN+rVV10": {"on_each_member's_sign": {"agree": 4, "disagree": 0}, "on_each_pair's_order": {"agree": 6, "disagree": 0}, "mean_difference": -0.138, "mean_absolute_difference_as_percent_of_the_mean_size": 17.1, "mean_absolute_difference_in_changes_between_members_as_percent_of_their_mean_size": 8.1}}}]}